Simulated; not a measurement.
{"formula": "Rb4CaNp3O12", "space_group": "Im-3m", "property": "altermagnetism and spin splitting", "method": {"name": "r²SCAN+U (U = 1 eV on Np)", "program": "dft", "known_error": "Its classing of a given order agreed with a second analysis for all 137 antiferromagnets in our tests, so it is as sure as the calculated order and structure."}, "notes": ["In the calculated order, spins are opposed in all of the Np–Np pairs at 4.31 Å and in none at 6.10 Å. The real crystal's pattern can be another.", "The values leave out spin–orbit coupling.", "The remaining notes are on the crystal's structure and ground state.", "The moments on neptunium are the spins alone, without the orbital moment, which opposes the spin and is usually as large or larger. The real moments on neptunium, and their order, may be quite different, or they may vanish.", "With spin–orbit coupling a gap in r²SCAN+U is usually too narrow, so it needn't be nearer the real one than the gap without.", "r²SCAN+U can choose the wrong magnetic order, or give one to a crystal that really has none."], "caution": "The crystal's structure or ground state is in some doubt; see the notes after the results.", "structure": {"cell": {"a": 8.621}, "sites": [["Rb", "8c", 0.25, 0.25, 0.25], ["Ca", "2a", 0, 0, 0], ["Np", "6b", 0, 0.5, 0.5], ["O", "12d", 0.25, 0, 0.5], ["O", "12e", 0.2763, 0, 0]], "relaxed_in": "r²SCAN+U (U = 1 eV on Np)", "starting_structure": "a calculated one from the Alexandria database"}, "values": {"is_altermagnet": false, "largest_spin_moment_within_a_sphere_μB": 0.99}, "ground_state": {"method": "r²SCAN+U", "program": "dft", "energy_above_hull_meV_per_atom": 0, "magnetic_order": "antiferromagnetic"}, "notes_on_the_results": {"notes": ["It isn't an altermagnet, since a translation takes one spin's atoms to the other's, which makes the two spins' bands the same at every k-point. None of the orders that were searched is one.", "The remaining notes are on the crystal's structure and ground state.", "The ground state's band edges weren't searched for again with spin–orbit coupling, so its gap with that may be too wide."]}}